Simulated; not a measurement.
{"formula": "La5RuAg4", "space_group": "P4/mmm", "property": "Bader charges", "method": {"name": "r²SCAN, with Bader's analysis of the density", "program": "our DFT code", "known_error": "In our tests on over 100 crystals, our DFT code's and VASP's mean charges of an element differed by 0.01 e in the median, and by about 0.3 e at most, in perchlorates, where our DFT code's match a calculation with all the electrons."}, "notes": ["Sites are numbered by element in the order of the structure's list, and are given only where an element's atoms differ by 0.05 e or more.", "A Bader charge is not an oxidation state: in a salt it's usually smaller, and in an alloy it also counts how the atoms share the space.", "Our own script averages the atoms' charges, and gives any maximum of the density on a bond between two like atoms of a non-metal or metalloid to those atoms.", "Electrons between the atoms, as in an electride, count as an atom's unless the density has a maximum there."], "caution": "The crystal's structure or ground state is in some doubt; see the notes after the results.", "structure": {"cell": {"a": 3.687, "c": 19.564}, "sites": [["La", "1a", 0, 0, 0], ["La", "2g", 0, 0, 0.2046], ["La", "2g", 0, 0, 0.4141], ["Ru", "1d", 0.5, 0.5, 0.5], ["Ag", "2h", 0.5, 0.5, 0.1025], ["Ag", "2h", 0.5, 0.5, 0.3055]], "relaxed_in": "r²SCAN", "starting_structure": "a calculated one from the Alexandria database"}, "values": {"mean_charges_e": {"La": 1.27, "Ru": -1.52, "Ag": -1.21}, "charges_of_unlike_sites_e": {"Ag1": -1.28, "Ag2": -1.13}, "mean_basin_volumes_Å3": {"La": 24.1, "Ru": 27.2, "Ag": 29.6}}, "ground_state": {"method": "r²SCAN", "program": "our DFT code", "energy_above_hull_meV_per_atom": 59, "magnetic_order": "ferromagnetic", "kind_of_order_is_decided_in_this_method": false}, "notes_on_the_results": {"notes": ["The remaining notes are on the crystal's structure and ground state.", "The magnetic order is undecided, since the lowest states are too close to rank with confidence. DFT often gives a metal weak moments that the real one lacks, so this one's may not be real.", "The ground state leaves out spin–orbit coupling, which is strong on Ru, and can change or remove the moments, and with them the order and any gap."]}, "run_times": {"this_property": ["Our DFT code, r²SCAN single point with Bader charges (10 atoms, 392 k-points, spin-polarised): 62 s on 16 vCPUs (AMD EPYC)."]}}